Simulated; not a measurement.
{"formula": "ZrRh3", "space_group": "Pm-3m", "property": "formation and cohesive energy", "units": {"formation energy": "eV per atom", "cohesive energy": "eV per atom"}, "notes": ["The measured volume is a single paper's, mostly at room temperature, and other papers' can differ from it by 1 or 2%.", "These energies are for 0 K, without zero-point motion, and without spin–orbit coupling unless their method names it.", "The starting structure is a measured one from the Crystallography Open Database, with 4 atoms in the primitive cell.", "A method without structure_from relaxed the crystal itself. Its time sums all of its runs on this crystal, with any search of magnetic orders. A method with structure_from starts from that ground state, whose runs its time leaves out, and so does one with relaxed_again_from, which then relaxes the crystal by its own method. Runs on elements and free atoms, which many crystals share, are mostly left out too. Machines differ, so like runs' times can differ severalfold. K-points are counted before symmetry."], "calculated": {"the local density approximation": [{"method": "LDA", "program": "our DFT code", "notes": ["Its PAW files were made for PBE, and in tests two programs' LDA formation energies typically differed by 0.01 eV per atom, and by 0.02 in oxides."], "values": {"formation energy": -0.709}, "volume_above_measured_percent": -3.3, "vCPU_hours": 0.07, "longest_run": "Our DFT code, LDA single point (8 atoms, 432 k-points, spin-polarised, light settings): 14 s on 4 vCPUs (AMD EPYC)"}], "GGAs": [{"method": "BLYP", "program": "our DFT code", "values": {"formation energy": -0.724}, "volume_above_measured_percent": 7.8, "vCPU_hours": 0.088, "longest_run": "Our DFT code, BLYP relaxation (4 atoms, 3,456 k-points, 4 steps): 13 s on 4 vCPUs (AMD EPYC)"}, {"method": "PBE", "program": "our DFT code", "values": {"formation energy": -0.693}, "volume_above_measured_percent": 2.7, "vCPU_hours": 0.079, "longest_run": "Our DFT code, PBE single point (8 atoms, 432 k-points, spin-polarised, light settings): 15 s on 4 vCPUs (AMD EPYC)"}, {"method": "PBEsol", "program": "our DFT code", "values": {"formation energy": -0.698}, "volume_above_measured_percent": -1.2, "vCPU_hours": 0.072, "longest_run": "Our DFT code, PBEsol single point (8 atoms, 432 k-points, spin-polarised, light settings): 14 s on 4 vCPUs (AMD EPYC)"}, {"method": "revPBE", "program": "our DFT code", "values": {"formation energy": -0.687}, "volume_above_measured_percent": 4.1, "vCPU_hours": 0.073, "longest_run": "Our DFT code, revPBE single point (8 atoms, 432 k-points, spin-polarised, light settings): 15 s on 4 vCPUs (AMD EPYC)"}, {"method": "RPBE", "program": "our DFT code", "values": {"formation energy": -0.684}, "volume_above_measured_percent": 4.7, "vCPU_hours": 0.08, "longest_run": "Our DFT code, RPBE single point (8 atoms, 432 k-points, spin-polarised, light settings): 17 s on 4 vCPUs (AMD EPYC)"}], "GGAs with dispersion forces": [{"method": "BEEF-vdW", "program": "VASP 6.6.1", "values": {"formation energy": -0.7}, "volume_above_measured_percent": 4.2}, {"method": "optB86b-vdW", "program": "VASP 6.6.1", "values": {"formation energy": -0.71}, "volume_above_measured_percent": 0.7}, {"method": "optB88-vdW", "program": "VASP 6.6.1", "values": {"formation energy": -0.723}, "volume_above_measured_percent": 2.7}, {"method": "PBE+D3", "program": "our DFT code", "values": {"formation energy": -0.715}, "volume_above_measured_percent": -0.5, "vCPU_hours": 0.073, "longest_run": "Our DFT code, PBE+D3 single point (8 atoms, 432 k-points, spin-polarised, light settings): 15 s on 4 vCPUs (AMD EPYC)"}, {"method": "rev-vdW-DF2", "program": "VASP 6.6.1", "values": {"formation energy": -0.711}, "volume_above_measured_percent": 1.0}, {"method": "revPBE+D3", "program": "our DFT code", "values": {"formation energy": -0.725}, "volume_above_measured_percent": -1.9, "vCPU_hours": 0.072, "longest_run": "Our DFT code, revPBE+D3 single point (8 atoms, 432 k-points, spin-polarised, light settings): 14 s on 4 vCPUs (AMD EPYC)"}, {"method": "rVV10", "program": "VASP 6.6.1", "values": {"formation energy": -0.688}, "volume_above_measured_percent": 5.5}, {"method": "vdW-DF-cx", "program": "VASP 6.6.1", "values": {"formation energy": -0.707}, "volume_above_measured_percent": -0.6}, {"method": "vdW-DF2", "program": "VASP 6.6.1", "values": {"formation energy": -0.714}, "volume_above_measured_percent": 11.3}, {"method": "vdW-DF3-opt2", "program": "VASP 6.6.1", "values": {"formation energy": -0.712}, "volume_above_measured_percent": 0.7}], "meta-GGAs": [{"method": "LAK", "program": "VASP 6.6.1", "values": {"formation energy": -0.707}, "volume_above_measured_percent": 5.8}, {"method": "MS2", "program": "VASP 6.6.1", "values": {"formation energy": -0.723}, "volume_above_measured_percent": -0.4}, {"method": "OFR2", "program": "VASP 6.6.1", "notes": ["In our tests this functional took one or more elements, which it isn't run on, to energies that seem too low by over 0.1 eV per atom. A compound could do the same."], "values": {"formation energy": -0.701}, "volume_above_measured_percent": -0.3}, {"method": "revTPSS", "program": "VASP 6.6.1", "notes": ["In our tests this functional took one or more elements, which it isn't run on, to energies that seem too low by over 0.1 eV per atom. A compound could do the same."], "values": {"formation energy": -0.692}, "volume_above_measured_percent": -0.7}, {"method": "r²SCAN", "program": "our DFT code", "notes": ["Its formation energy is from ω-Zr (space group P6/mmm, lower in r²SCAN than its usual form) and fcc Rh (space group Fm-3m)."], "values": {"formation energy": -0.74, "cohesive energy": 6.24}, "volume_above_measured_percent": 0.7, "vCPU_hours": 0.13, "longest_run": "Our DFT code, r²SCAN single point (8 atoms, 432 k-points, spin-polarised, light settings): 30 s on 4 vCPUs (AMD EPYC)"}, {"method": "r²SCAN", "program": "VASP 6.6.1", "notes": ["Its formation energy is from ω-Zr (space group P6/mmm, lower in r²SCAN than its usual form) and fcc Rh (space group Fm-3m)."], "values": {"formation energy": -0.741, "cohesive energy": 6.22}, "volume_above_measured_percent": 0.8}, {"method": "r²SCAN+D3", "program": "our DFT code", "values": {"formation energy": -0.75}, "volume_above_measured_percent": -0.7, "vCPU_hours": 0.13, "longest_run": "Our DFT code, r²SCAN+D3 single point (8 atoms, 432 k-points, spin-polarised, light settings): 28 s on 4 vCPUs (AMD EPYC)"}, {"method": "r²SCAN+D4", "program": "our DFT code", "values": {"formation energy": -0.725}, "volume_above_measured_percent": -0.1, "vCPU_hours": 0.13, "longest_run": "Our DFT code, r²SCAN+D4 single point (8 atoms, 432 k-points, spin-polarised, light settings): 29 s on 4 vCPUs (AMD EPYC)"}, {"method": "r²SCAN+rVV10", "program": "our DFT code", "notes": ["Its formation energy is from ω-Zr (space group P6/mmm, lower in r²SCAN+rVV10 than its usual form) and fcc Rh (space group Fm-3m)."], "values": {"formation energy": -0.739, "cohesive energy": 6.6}, "volume_above_measured_percent": -0.3, "vCPU_hours": 0.18, "longest_run": "Our DFT code, r²SCAN+rVV10 single point (8 atoms, 432 k-points, spin-polarised, light settings): 31 s on 4 vCPUs (AMD EPYC)"}, {"method": "SCAN", "program": "VASP 6.6.1", "values": {"formation energy": -0.774}, "volume_above_measured_percent": -0.1}], "hybrid functionals": [{"method": "B3LYP", "program": "our DFT code", "values": {"formation energy": -0.908}, "volume_above_measured_percent": 3.9, "vCPU_hours": 1.9, "longest_run": "Our DFT code, B3LYP relaxation (4 atoms, 500 k-points, 5 steps): 4.3 min on 16 vCPUs (Intel Xeon)"}, {"method": "HSE06", "program": "our DFT code", "values": {"formation energy": -0.891}, "volume_above_measured_percent": -0.8, "vCPU_hours": 1.6, "longest_run": "Our DFT code, HSE06 single point (4 atoms, 500 k-points, spin-polarised): 2.0 min on 16 vCPUs (Intel Xeon)"}, {"method": "HSE06+D3", "program": "our DFT code", "values": {"formation energy": -0.929}, "volume_above_measured_percent": -4.7, "vCPU_hours": 1.4, "longest_run": "Our DFT code, HSE06+D3 relaxation (4 atoms, 500 k-points, 6 steps): 2.4 min on 16 vCPUs (Intel Xeon)"}, {"method": "HSEsol", "program": "our DFT code", "values": {"formation energy": -0.894}, "volume_above_measured_percent": -3.1, "vCPU_hours": 1.1, "longest_run": "Our DFT code, HSEsol single point (4 atoms, 500 k-points, spin-polarised): 70 s on 16 vCPUs (Intel Xeon)"}, {"method": "PBE0", "program": "our DFT code", "values": {"formation energy": -0.916}, "volume_above_measured_percent": -0.7, "vCPU_hours": 1.6, "longest_run": "Our DFT code, PBE0 relaxation (4 atoms, 500 k-points, 5 steps): 2.0 min on 16 vCPUs (Intel Xeon)"}, {"method": "r²SCAN0", "program": "our DFT code", "values": {"formation energy": -0.955}, "volume_above_measured_percent": -1.6, "vCPU_hours": 1.6, "longest_run": "Our DFT code, r²SCAN0 single point (4 atoms, 500 k-points, spin-polarised): 2.5 min on 16 vCPUs (AMD EPYC)"}, {"method": "r²SCANh", "program": "our DFT code", "values": {"formation energy": -0.829}, "volume_above_measured_percent": -0.3, "vCPU_hours": 1.1, "longest_run": "Our DFT code, r²SCANh single point (4 atoms, 500 k-points, spin-polarised): 92 s on 16 vCPUs (AMD EPYC)"}]}, "without_a_value": [{"methods": ["AM05 in VASP"], "why": "It ran, and gave no value of this that we count. Its report says: Elemental Zr couldn't be calculated in AM05, so there is no formation energy."}]}